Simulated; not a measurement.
{"formula": "Ag3PS4", "space_group": "Pmn2_1", "property": "lattice thermal conductivity", "of": {"temperature_K": 600}, "method": {"name": "the phonons' Boltzmann equation with three-phonon, four-phonon and isotope scattering, and wave-like tunnelling between branches, on forces from r²SCAN", "program": "The DFT code, phono3py 4.13 and FourPhonon 1.3, with our own scripts for the force constants", "known_error": "In our tests near 300 K, some in PBEsol, crystals that were too anharmonic for this method or had imaginary modes came out at 0.3 to 4 times the measured value."}, "notes": ["Wavevectors q are in the reciprocal axes of the conventional cell.", "The remaining notes are on the crystal's structure and ground state.", "r²SCAN puts Cu's and Ag's filled d levels too high, so such a compound's gap is typically 0.6 to 1.1 eV too narrow, and can close."], "caution": "Some of these results are doubtful; see the notes after them.", "structure": {"cell": {"a": 7.64, "b": 6.902, "c": 6.518}, "sites": [["Ag", "2a", 0, 0.1469, 0], ["Ag", "4b", 0.2245, 0.3006, 0.4476], ["P", "2a", 0, 0.806, 0.4711], ["S", "2a", 0, 0.0776, 0.6022], ["S", "2a", 0, 0.8084, 0.157], ["S", "4b", 0.2202, 0.6577, 0.5694]], "relaxed_in": "r²SCAN", "starting_structure": "a measured one from the Crystallography Open Database"}, "values": {"conductivity_W_per_m_K": null}, "ground_state": {"method": "r²SCAN", "program": "dft", "energy_above_hull_meV_per_atom": 0, "magnetic_order": "none"}, "notes_on_the_results": {"notes": ["The conductivity isn't settled, since in displacements as large as thermal motion's at 600 K the cubic forces are 31.7% of the harmonic ones, and we trust force constants of the lattice at rest only up to 30%. The fitted force constants give no imaginary phonon.", "Its phonons' widths are on average 37.6% of their frequencies, counting none as over 100%, where we trust this perturbation theory only up to 8%. Without four-phonon scattering, whose calculated rates are unsure once they are so high, the mean width would be 20.4%. The solution itself came to 0.36 W/(m K), as a mean over directions. That and the figures below may be far off, and count as no values. In our tests, crystals that were too anharmonic mostly came out at 0.4 to 0.9 times their measured conductivities, but CuI at 4 times. The force constants were fitted to the forces in 86 randomly displaced supercells, with Born charges found by perturbation theory with r²SCAN.", "By direction, the solution came to 0.37 W/(m K) along a, 0.36 along b and 0.36 along c.", "The heat capacity is 1.87 MJ/(m³ K). In displacements as large as classical thermal motion's, the cubic forces are 32% of the harmonic ones. The strongest bonds set that figure, which says little of a loosely held atom. Over all the modes, most of which carry little heat, the phonons' widths are on average 37.6% of their frequencies, and would be 20.4% without four-phonon scattering. Four-phonon collisions make 51% of the scattering of those that carry the heat.", "Half of the heat is carried by phonons below 36 cm⁻¹, and nine tenths below 495, in a spectrum that reaches 538 and whose widest gap runs from 300 to 396. Half is carried by free paths of over 0.24 nm, in modes that hold 2.9% of the heat capacity. Half is carried by phonons that are faster than 0.91 km/s, and half by those that live longer than 0.31 ps. These medians follow whichever modes still carry the heat, so more scattering can raise them.", "By frequency, in steps of 100 cm⁻¹ from zero, the shares of the heat are 76, 7, 5, 0, 3 and 9%. By branch, counted from the lowest at each wavevector, the first 6 carry 17, 19, 3, 2, 4 and 2%, and the other 42 together 52%.", "These are the 8 modes with the largest shares of the heat on this mesh of 441 wavevectors, each with its number of equivalent wavevectors, its frequency, speed and lifetime, and their joint share: branch 1 at q = (1/7, 0, 0), ×2, 10 cm⁻¹, 1.5 km/s, 7.1 ps, 5.1%; branch 2 at q = (1/7, 0, 0), ×2, 11 cm⁻¹, 1.6 km/s, 6.2 ps, 5.0%; branch 1 at q = (0, 1/7, 0), ×2, 11 cm⁻¹, 1.4 km/s, 5.7 ps, 4.1%; branch 2 at q = (0, 1/7, 0), ×2, 11 cm⁻¹, 1.6 km/s, 3.5 ps, 3.0%; branch 2 at q = (0, 0, 1/9), ×2, 8 cm⁻¹, 1.5 km/s, 4.2 ps, 2.5%; branch 8 at q = (0, 1/7, 1/9), ×4, 37 cm⁻¹, 2.9 km/s, 0.42 ps, 2.0%; branch 1 at q = (0, 0, 1/9), ×2, 8 cm⁻¹, 1.3 km/s, 3.2 ps, 1.5%; branch 2 at q = (1/7, 0, 1/9), ×4, 14 cm⁻¹, 1.6 km/s, 1.00 ps, 1.3%. The modes nearest Γ also stand for the longer waves that the mesh misses, so their shares, and those of the lowest frequencies, depend on the mesh. The four-phonon rates are sampled at random, so the lifetime and share of a mode that is scattered mostly that way can be far off.", "It would be 14% higher without four-phonon scattering, the same with one isotope of each element, and the same by relaxation times. Tunnelling between modes gives 91% of it, or 0.33 W/(m K), which is left out of the shares of the heat above. Tunnelling isn't calculated again for any figure in grains, with one isotope or without four-phonon scattering. In grains of 100 nm, whose walls scatter every phonon, it is 0.36 W/(m K), or 100% as much.", "At 600 K its phonons are strongly damped. Heat then also shifts their frequencies, which is left out, and can change the value by a third or more.", "Its harmonic spectrum, by frozen waves, leaves it unsettled whether any mode is imaginary. The lowest came out at 6i cm⁻¹ at q = (1/2, 1/2, 0)."]}, "run_times": {"this_property": ["Drawing of randomly displaced supercells: 2 s on 4 vCPUs (AMD EPYC).", "r²SCAN single point, 90 runs: from 8 s (64 atoms, 4 k-points) to 34 s (80 atoms, 9 k-points) on 16 vCPUs (AMD EPYC), summing to 26 min.", "r²SCAN DFPT permittivity and Born charges with their ground state (16 atoms, 48 k-points, further k-points of its own for the field's response): 68 s on 16 vCPUs (AMD EPYC).", "phono3py and FourPhonon, phonon Boltzmann transport with three-phonon scattering and randomly sampled four-phonon processes, after a fit of force constants to given forces (16 atoms, 441 three-phonon q-points): 2.5 min on 16 vCPUs (Intel Xeon).", "Together these used 7.9 vCPU-hours."]}}